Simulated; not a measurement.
{"formula": "C15H14ClCuN3O6", "space_group": "P-1", "property": "Bader charges", "method": {"name": "r²SCAN+rVV10, with Bader's analysis of the density", "program": "our DFT code", "known_error": "In our tests on over 100 crystals, our DFT code's and VASP's mean charges of an element differed by 0.01 e in the median, and by about 0.3 e at most, in perchlorates, where our DFT code's match a calculation with all the electrons."}, "notes": ["Sites are numbered by element in the order of the structure's list, and are given only where an element's atoms differ by 0.05 e or more.", "A Bader charge is not an oxidation state: in a salt it's usually smaller, and in an alloy it also counts how the atoms share the space.", "Our own script averages the atoms' charges, and gives any maximum of the density on a bond between two like atoms of a non-metal or metalloid to those atoms.", "The remaining notes are on the crystal's structure and ground state.", "Without a U, the gap in r²SCAN+rVV10 of a compound with moments on an open d shell can be several times too narrow.", "r²SCAN+rVV10 can choose the wrong magnetic order, or give one to a crystal that really has none."], "structure": {"cell": {"a": 7.171, "b": 10.492, "c": 10.961, "alpha": 102.46, "beta": 96.41, "gamma": 100.61}, "sites": [["N", "2i", 0.1397, 0.0442, 0.1409], ["N", "2i", 0.2186, 0.7557, 0.8442], ["N", "2i", 0.234, 0.6915, 0.9396], ["H", "2i", -0.0014, 0.7504, 0.0059], ["H", "2i", 0.0364, 0.8968, 0.4501], ["H", "2i", 0.0493, 0.8326, 0.6537], ["H", "2i", 0.0724, 0.4597, 0.399], ["H", "2i", 0.1313, 0.2958, 0.8308], ["H", "2i", 0.1032, 0.8015, 0.8333], ["H", "2i", 0.2733, 0.0825, 0.7682], ["H", "2i", 0.3071, 0.893, 0.3319], ["H", "2i", 0.3243, 0.4273, 0.2687], ["H", "2i", 0.2931, 0.1475, -0.0078], ["H", "2i", 0.3864, 0.2437, 0.3793], ["H", "2i", 0.4, 0.1747, 0.5817], ["H", "2i", 0.4668, 0.2228, 0.7902], ["H", "2i", 0.5006, 0.087, 0.8571], ["Cu", "2i", 0.4483, 0.606, 0.9368], ["C", "2i", 0.0328, 0.3571, 0.808], ["C", "2i", 0.0478, 0.4176, 0.7091], ["C", "2i", 0.0823, 0.5058, 0.3198], ["C", "2i", 0.1108, 0.6948, 0.017], ["C", "2i", 0.1129, 0.6273, 0.1174], ["C", "2i", 0.1632, 0.8672, 0.4885], ["C", "2i", 0.1704, 0.8302, 0.6028], ["C", "2i", 0.2251, 0.4881, 0.2469], ["C", "2i", 0.2444, 0.5464, 0.1438], ["C", "2i", 0.3162, 0.8641, 0.4212], ["C", "2i", 0.3331, 0.7887, 0.6495], ["C", "2i", 0.3459, 0.7394, 0.7645], ["C", "2i", 0.3975, 0.1468, 0.8341], ["C", "2i", 0.4789, 0.825, 0.4689], ["C", "2i", 0.4877, 0.7868, 0.5822], ["O", "2i", 0.0753, 0.9656, 0.203], ["O", "2i", 0.1176, 0.1636, 0.1657], ["O", "2i", 0.2306, 0.0081, 0.0521], ["O", "2i", 0.3379, 0.215, 0.9457], ["O", "2i", 0.3827, 0.525, 0.0748], ["O", "2i", 0.4745, 0.6771, 0.7888], ["Cl", "2i", 0.2292, 0.396, 0.6185]], "relaxed_in": "r²SCAN+rVV10", "starting_structure": "a measured one from the Crystallography Open Database"}, "values": {"mean_charges_e": {"N": -0.29, "H": 0.16, "Cu": 1.23, "C": 0.2, "O": -0.88, "Cl": -0.26}, "charges_of_unlike_sites_e": {"N1": 0.88, "N2": -0.9, "N3": -0.85, "H1": 0.16, "H2": 0.06, "H3": 0.09, "H4": 0.08, "H5": 0.13, "H6": 0.55, "H7": 0.04, "H8": 0.09, "H9": 0.13, "H10": 0.63, "H11": 0.09, "H12": 0.06, "H13": 0.03, "H14": 0.05, "C1": 0.01, "C2": 0.04, "C3": 0.0, "C4": 0.64, "C5": 0.02, "C6": -0.02, "C7": -0.05, "C8": -0.01, "C9": 0.62, "C10": -0.03, "C11": -0.02, "C12": 1.41, "C13": 0.45, "C14": -0.02, "C15": -0.03, "O1": -0.54, "O2": -0.62, "O3": -0.59, "O4": -1.19, "O5": -1.19, "O6": -1.18}, "mean_basin_volumes_Å3": {"N": 9.6, "H": 5.6, "Cu": 10.5, "C": 10.0, "O": 14.7, "Cl": 30.0}}, "ground_state": {"method": "r²SCAN+rVV10", "program": "our DFT code", "energy_above_hull_meV_per_atom": 374, "magnetic_order": "antiferromagnetic"}, "notes_on_the_results": {"notes": ["The remaining notes are on the crystal's structure and ground state.", "Its volume ends 7% smaller than in the measured structure from which it began. The calculation leaves out thermal and zero-point expansion."]}, "run_times": {"this_property": ["Our DFT code, r²SCAN+rVV10 single point with Bader charges (80 atoms, 60 k-points, spin-polarised): 7.5 min on 16 vCPUs (Intel Xeon)."]}}